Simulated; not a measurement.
{"formula": "Fe2Nb2O7", "space_group": "C2/m", "property": "magnetic ground state among collinear orders", "method": {"name": "r²SCAN+U (U = 2.5 eV on Fe)", "program": "dft", "known_error": "On oxides and halides with a U in our tests, it told rightly whether a magnet has a net moment or is an antiferromagnet in 158 of 184, missed measured ordered moments by 0.3 μB on average, and gave an order to 10 of 11 that really have none. Its competing phases and elements may have used any of our builds. Put on one zero, their energies agreed within 0.13 meV per atom in nine of ten, but about one magnetic run in fifty ended in another state."}, "notes": ["The moments are spins alone, and a site's is that within a sphere whose radius is about 0.4 of its atom's shortest bond.", "A label such as O2 counts that element's sites, in the structure's order.", "In our tests on oxides, the gap in r²SCAN with a U missed measured ones by 0.5 eV on average, and was about as often too wide as too narrow."], "caution": "Some of these results are doubtful; see the notes after them.", "values": {"magnetic_order": "antiferromagnetic", "kind_of_order_is_decided_in_this_method": true, "net_moment_μB_per_formula_unit": 0.0, "site_moments_μB": {"Fe": [3.46, -3.46], "O2": [0.04, -0.04]}, "list_of_orders": [{"order": "the ground state's order (spins opposed in none of the Fe–Fe pairs at 3.41 Å, all at 3.47 Å and all at 5.25 Å)", "energy_meV_per_magnetic_atom": -3.3}, {"order": "spins opposed in none of the Fe–Fe pairs at 3.41 Å, all at 3.47 Å and none at 5.25 Å", "energy_meV_per_magnetic_atom": -3.0}, {"order": "spins opposed in all of the Fe–Fe pairs at 3.41 Å, all at 3.47 Å and none at 5.25 Å", "energy_meV_per_magnetic_atom": -2.3}, {"order": "spins opposed in none of the Fe–Fe pairs at 3.41 Å, half at 3.47 Å and none at 5.25 Å", "energy_meV_per_magnetic_atom": -2.2}, {"order": "parallel spins", "energy_meV_per_magnetic_atom": 0}]}, "structure": {"cell": {"a": 6.61, "b": 8.908, "c": 5.254, "beta": 100.19}, "sites": [["Fe", "4g", 0, 0.3086, 0], ["Nb", "4i", 0.2572, 0, 0.3918], ["O", "2c", 0, 0, 0.5], ["O", "4i", 0.4336, 0, 0.7234], ["O", "8j", 0.2322, 0.1737, 0.1992]], "relaxed_in": "r²SCAN+U (U = 2.5 eV on Fe)", "starting_structure": "a calculated one from the Open Quantum Materials Database"}, "ground_state": {"method": "r²SCAN+U", "program": "dft", "energy_above_hull_meV_per_atom": 62}, "notes_on_the_results": {"notes": ["By their coarse meshes of k-points, the list's energies can be several meV off.", "The lowest calculated mixture of competing phases rests on the fitted energy of Fe, with which that metal's compounds are usually off by 0.1 eV for each of its atoms, and seldom by over 0.3. Alloys and other metal-rich compounds of Fe are left out in r²SCAN+U, and one of them might lower the mixture.", "Spins are parallel out to 3.41 Å, and opposed in all of the Fe–Fe pairs at 3.47 Å.", "This is the lowest state found from 13 collinear starts. The list's distances and energies, per Fe, are from rougher runs with fewer k-points, on the structure relaxed from parallel spins. With the full k-points, and relaxed only where that promised a gain, this state lies 3.3 meV per Fe below parallel spins. Relaxing this order promised next to no gain, so its structure is the one to which the parallel start relaxed. The list leaves out further states, from −2.2 up.", "The electrons with a U may settle in several states, and this is the lowest that a search found in this cell."]}}